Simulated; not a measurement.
{"formula": "LiAgPdF5", "space_group": "C2/c", "property": "Bader charges", "method": {"name": "r²SCAN, with Bader's analysis of the density", "program": "our DFT code", "known_error": "In our tests on over 100 crystals, our DFT code's and VASP's mean charges of an element differed by 0.01 e in the median, and by about 0.3 e at most, in perchlorates, where our DFT code's match a calculation with all the electrons."}, "notes": ["A Bader charge is not an oxidation state: in a salt it's usually smaller, and in an alloy it also counts how the atoms share the space.", "Our own script averages the atoms' charges, and gives any maximum of the density on a bond between two like atoms of a non-metal or metalloid to those atoms.", "The remaining notes are on the crystal's structure and ground state.", "r²SCAN can choose the wrong magnetic order, or give one to a crystal that really has none."], "caution": "The crystal's structure or ground state is in some doubt; see the notes after the results.", "structure": {"cell": {"a": 6.941, "b": 8.996, "c": 7.975, "beta": 114.81}, "sites": [["Li", "4e", 0, 0.0573, 0.25], ["Ag", "4e", 0, 0.4175, 0.25], ["Pd", "4c", 0.25, 0.25, 0], ["F", "4e", 0, 0.674, 0.25], ["F", "8f", 0.0386, 0.1959, 0.0922], ["F", "8f", 0.2431, 0.0513, 0.8933]], "relaxed_in": "r²SCAN", "starting_structure": "a calculated one from the Alexandria database"}, "values": {"mean_charges_e": {"Li": 0.92, "Ag": 0.83, "Pd": 1.61, "F": -0.67}, "mean_basin_volumes_Å3": {"Li": 3.1, "Ag": 21.4, "Pd": 12.1, "F": 15.2}}, "ground_state": {"method": "r²SCAN", "program": "our DFT code", "energy_above_hull_meV_per_atom": 28, "magnetic_order": "antiferromagnetic"}, "notes_on_the_results": {"notes": ["The remaining notes are on the crystal's structure and ground state.", "Without a U, the gap in r²SCAN of a compound with moments on an open d shell can be several times too narrow."]}, "run_times": {"this_property": ["Our DFT code, r²SCAN single point with Bader charges (16 atoms, 180 k-points, spin-polarised): 55 s on 16 vCPUs (Intel Xeon)."]}}